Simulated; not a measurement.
{"formula": "Ba2Ag3Ga4Sn", "space_group": "P-4m2", "property": "plasma frequency and Fermi velocity", "method": {"name": "r²SCAN", "program": "The DFT code and BoltzTraP2 26.3.1", "known_error": "In our tests on 28 metals, its plasma frequencies missed the measured ones by 13% in the median and were mostly too high, most of all in the magnets Fe and FeSn, at 1.7 and 2.6 times the measured."}, "notes": ["BoltzTraP2 interpolated the bands from 544 irreducible k-points. The sums over the Fermi surface are at 300 K, without spin–orbit coupling. The plasma frequency is Drude's, unscreened. All electrons are taken to have one mean free path λ, which isn't calculated. Correlations that make electrons heavier are left out."], "values": {"plasma_frequency_eV": 4.27, "rms_fermi_velocity_1e5_m_per_s": 5.98, "resistivity_times_mean_free_path_1e-16_ohm_m2": 16.7, "lowest_plasma_frequency_eV": 2.74, "highest_plasma_frequency_eV": 4.86, "resistivity_times_mean_free_path_along_best_axis_1e-16_ohm_m2": 13.1, "resistivity_times_mean_free_path_along_worst_axis_1e-16_ohm_m2": 37.6}, "structure": {"cell": {"a": 4.581, "c": 11.429}, "sites": [["Ba", "2g", 0, 0.5, 0.2575], ["Ag", "1a", 0, 0, 0], ["Ag", "2g", 0, 0.5, 0.6235], ["Ga", "1c", 0.5, 0.5, 0.5], ["Ga", "1d", 0, 0, 0.5], ["Ga", "2g", 0, 0.5, 0.8579], ["Sn", "1b", 0.5, 0.5, 0]], "relaxed_in": "r²SCAN", "starting_structure": "a calculated one from the Alexandria database"}, "ground_state": {"method": "r²SCAN", "program": "dft", "energy_above_hull_meV_per_atom": 70, "magnetic_order": "none"}, "notes_on_the_results": {"notes": ["The plasma frequency is 4.86 eV in the ab plane and 2.74 along c, with a root mean square of 4.27. On their own k-mesh, these sums have 0.47 states per eV and atom at the Fermi level.", "The resistivity times λ is 13.1 × 10⁻¹⁶ Ω m² in the ab plane and 37.6 along c, with a harmonic mean of 16.7."]}, "run_times": {"this_property": ["r²SCAN single point with band energies (10 atoms, 196 k-points, bands at 40 k-points): 34 s on 4 vCPUs (AMD EPYC).", "r²SCAN single point with band energies, 6 runs (10 atoms, 196 k-points): from 15 s (bands at 92 k-points) to 39 s (bands at 320 k-points) on 16 vCPUs (AMD EPYC), summing to 3.0 min.", "BoltzTraP2, band interpolation and Boltzmann transport, 4 runs (10 atoms, 6 bands): from 4 s (40 irreducible k-points) to 9 s (544 irreducible k-points) on 4 vCPUs (AMD EPYC), summing to 22 s.", "Together these used 51 vCPU-minutes."]}}